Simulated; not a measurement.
{"series": "on TiN(111), with a full layer of O in the places of the next N, and H on one O in three: MCl₄ binds at O–H and loses Cl as HCl", "what_changes": "the central atom M", "about": "These values are gathered from the members' own records, and the series may have further members that aren't given here. A pair of members is compared in the methods that have both. The methods disagree on it if two put it in opposite orders, each by more than any stated margin, and it's otherwise too close to tell if one is within that margin. Signs are counted likewise. A percentage is null where the mean size is within the margin. Agreement between methods doesn't show that they're right.", "quantities": [{"quantity": "the barrier from the lowest earlier minimum on the surface to the saddle, in eV", "methods_and_checks": ["Plane-wave PAW DFT on slabs in the DFT code, with no zero-point terms. A learned potential proposed the structures, r²SCAN+rVV10 converged them, and any other method is a single point on those. This sort of step missed our check against measurements. Against 4 measured apparent activation energies, of silanes with silica's OH and of water with Al–CH₃, with zero-point terms added, r²SCAN+rVV10 was off by 0.27 eV on average (31% of their mean size), and too low in 2. On the same structures the error was 0.26 eV (30%) in HSE06-D3(BJ), 0.28 eV (33%) in rev-vdW-DF2, 0.48 eV (56%) in RPBE. Of 5 differences over 0.3 eV between those cases, r²SCAN+rVV10 had the right sign in 3, and was off by 0.45 eV (55%) on average. One reference was measured in supercritical CO₂, and one is our slope through two measured rates. No barrier of a metal precursor, or on a nitride, was checked. As a rough test of energies, one molecule's ligand exchanges in r²SCAN+rVV10 released this share of a whole cycle's measured heat, which includes the film's condensation: 72% for Al₂O₃. RPBE has no dispersion term, so can put a state that dispersion binds, as it does a large adsorbed molecule, far too high. The methods' agreement is therefore also counted without it."], "members": [{"member": "Hf", "note": "Its own record lists a doubt.", "r²SCAN+rVV10": 0.76, "rev-vdW-DF2": 0.72, "RPBE": 0.89}, {"member": "Ti", "note": "Its own record lists a doubt.", "r²SCAN+rVV10": 0.55, "rev-vdW-DF2": 0.49, "RPBE": 0.37}], "agreement": {"margin": 0.03, "all methods but RPBE": {"on_each_member's_sign": {"agree": 2, "disagree": 0}, "on_each_pair's_order": {"agree": 1, "disagree": 0}}, "all methods": {"on_each_member's_sign": {"agree": 2, "disagree": 0}, "on_each_pair's_order": {"agree": 1, "disagree": 0}}, "rev-vdW-DF2 against r²SCAN+rVV10": {"on_each_member's_sign": {"agree": 2, "disagree": 0}, "on_each_pair's_order": {"agree": 1, "disagree": 0}, "mean_difference": -0.05, "mean_absolute_difference_as_percent_of_the_mean_size": 7.6, "mean_absolute_difference_in_changes_between_members_as_percent_of_their_mean_size": 9.5}, "RPBE against r²SCAN+rVV10": {"on_each_member's_sign": {"agree": 2, "disagree": 0}, "on_each_pair's_order": {"agree": 1, "disagree": 0}, "mean_difference": -0.025, "mean_absolute_difference_as_percent_of_the_mean_size": 23.7, "mean_absolute_difference_in_changes_between_members_as_percent_of_their_mean_size": 147.6}}}, {"quantity": "the largest rise on the whole way from the reactants to the products, any desorption included, in eV", "methods_and_checks": ["Plane-wave PAW DFT on slabs in the DFT code, with no zero-point terms. A learned potential proposed the structures, r²SCAN+rVV10 converged them, and any other method is a single point on those. This sort of step missed our check against measurements. Against 4 measured apparent activation energies, of silanes with silica's OH and of water with Al–CH₃, with zero-point terms added, r²SCAN+rVV10 was off by 0.27 eV on average (31% of their mean size), and too low in 2. On the same structures the error was 0.26 eV (30%) in HSE06-D3(BJ), 0.28 eV (33%) in rev-vdW-DF2, 0.48 eV (56%) in RPBE. Of 5 differences over 0.3 eV between those cases, r²SCAN+rVV10 had the right sign in 3, and was off by 0.45 eV (55%) on average. One reference was measured in supercritical CO₂, and one is our slope through two measured rates. No barrier of a metal precursor, or on a nitride, was checked. As a rough test of energies, one molecule's ligand exchanges in r²SCAN+rVV10 released this share of a whole cycle's measured heat, which includes the film's condensation: 72% for Al₂O₃. RPBE has no dispersion term, so can put a state that dispersion binds, as it does a large adsorbed molecule, far too high. The methods' agreement is therefore also counted without it."], "members": [{"member": "Hf", "note": "Its own record lists a doubt.", "r²SCAN+rVV10": 0.76, "rev-vdW-DF2": 0.72, "RPBE": 1.09}, {"member": "Ti", "note": "Its own record lists a doubt.", "r²SCAN+rVV10": 0.63, "rev-vdW-DF2": 0.52, "RPBE": 0.97}], "agreement": {"margin": 0.03, "all methods but RPBE": {"on_each_member's_sign": {"agree": 2, "disagree": 0}, "on_each_pair's_order": {"agree": 1, "disagree": 0}}, "all methods": {"on_each_member's_sign": {"agree": 2, "disagree": 0}, "on_each_pair's_order": {"agree": 1, "disagree": 0}}, "rev-vdW-DF2 against r²SCAN+rVV10": {"on_each_member's_sign": {"agree": 2, "disagree": 0}, "on_each_pair's_order": {"agree": 1, "disagree": 0}, "mean_difference": -0.075, "mean_absolute_difference_as_percent_of_the_mean_size": 10.8, "mean_absolute_difference_in_changes_between_members_as_percent_of_their_mean_size": 53.8}, "RPBE against r²SCAN+rVV10": {"on_each_member's_sign": {"agree": 2, "disagree": 0}, "on_each_pair's_order": {"agree": 1, "disagree": 0}, "mean_difference": 0.335, "mean_absolute_difference_as_percent_of_the_mean_size": 48.2, "mean_absolute_difference_in_changes_between_members_as_percent_of_their_mean_size": 7.7}}}, {"quantity": "the saddle's energy from the gas, in eV", "methods_and_checks": ["Plane-wave PAW DFT on slabs in the DFT code, with no zero-point terms. A learned potential proposed the structures, r²SCAN+rVV10 converged them, and any other method is a single point on those. This sort of step missed our check against measurements. Against 4 measured apparent activation energies, of silanes with silica's OH and of water with Al–CH₃, with zero-point terms added, r²SCAN+rVV10 was off by 0.27 eV on average (31% of their mean size), and too low in 2. On the same structures the error was 0.26 eV (30%) in HSE06-D3(BJ), 0.28 eV (33%) in rev-vdW-DF2, 0.48 eV (56%) in RPBE. Of 5 differences over 0.3 eV between those cases, r²SCAN+rVV10 had the right sign in 3, and was off by 0.45 eV (55%) on average. One reference was measured in supercritical CO₂, and one is our slope through two measured rates. No barrier of a metal precursor, or on a nitride, was checked. As a rough test of energies, one molecule's ligand exchanges in r²SCAN+rVV10 released this share of a whole cycle's measured heat, which includes the film's condensation: 72% for Al₂O₃. RPBE has no dispersion term, so can put a state that dispersion binds, as it does a large adsorbed molecule, far too high. The methods' agreement is therefore also counted without it."], "members": [{"member": "Hf", "note": "Its own record lists a doubt.", "r²SCAN+rVV10": -0.6, "rev-vdW-DF2": -0.42, "RPBE": 1.09}, {"member": "Ti", "note": "Its own record lists a doubt.", "r²SCAN+rVV10": -0.36, "rev-vdW-DF2": -0.23, "RPBE": 0.97}], "agreement": {"margin": 0.03, "all methods but RPBE": {"on_each_member's_sign": {"agree": 2, "disagree": 0}, "on_each_pair's_order": {"agree": 1, "disagree": 0}}, "all methods": {"on_each_member's_sign": {"agree": 0, "disagree": 2}, "on_each_pair's_order": {"agree": 0, "disagree": 1}}, "rev-vdW-DF2 against r²SCAN+rVV10": {"on_each_member's_sign": {"agree": 2, "disagree": 0}, "on_each_pair's_order": {"agree": 1, "disagree": 0}, "mean_difference": 0.155, "mean_absolute_difference_as_percent_of_the_mean_size": 32.3, "mean_absolute_difference_in_changes_between_members_as_percent_of_their_mean_size": 20.8}, "RPBE against r²SCAN+rVV10": {"on_each_member's_sign": {"agree": 0, "disagree": 2}, "on_each_pair's_order": {"agree": 0, "disagree": 1}, "mean_difference": 1.51, "mean_absolute_difference_as_percent_of_the_mean_size": 314.6, "mean_absolute_difference_in_changes_between_members_as_percent_of_their_mean_size": 150.0}}}, {"quantity": "the adsorption energy, in eV", "methods_and_checks": ["Plane-wave PAW DFT on slabs in the DFT code, with no zero-point terms. A learned potential proposed the structures, r²SCAN+rVV10 converged them, and any other method is a single point on those. This sort of step missed our check against measurements. Against 4 measured apparent activation energies, of silanes with silica's OH and of water with Al–CH₃, with zero-point terms added, r²SCAN+rVV10 was off by 0.27 eV on average (31% of their mean size), and too low in 2. On the same structures the error was 0.26 eV (30%) in HSE06-D3(BJ), 0.28 eV (33%) in rev-vdW-DF2, 0.48 eV (56%) in RPBE. Of 5 differences over 0.3 eV between those cases, r²SCAN+rVV10 had the right sign in 3, and was off by 0.45 eV (55%) on average. One reference was measured in supercritical CO₂, and one is our slope through two measured rates. No barrier of a metal precursor, or on a nitride, was checked. As a rough test of energies, one molecule's ligand exchanges in r²SCAN+rVV10 released this share of a whole cycle's measured heat, which includes the film's condensation: 72% for Al₂O₃. RPBE has no dispersion term, so can put a state that dispersion binds, as it does a large adsorbed molecule, far too high. The methods' agreement is therefore also counted without it."], "members": [{"member": "Hf", "note": "Its own record lists a doubt.", "r²SCAN+rVV10": -1.36, "rev-vdW-DF2": -1.14, "RPBE": 0.2}, {"member": "Ti", "note": "Its own record lists a doubt.", "r²SCAN+rVV10": -0.91, "rev-vdW-DF2": -0.72, "RPBE": 0.6}], "agreement": {"margin": 0.03, "all methods but RPBE": {"on_each_member's_sign": {"agree": 2, "disagree": 0}, "on_each_pair's_order": {"agree": 1, "disagree": 0}}, "all methods": {"on_each_member's_sign": {"agree": 0, "disagree": 2}, "on_each_pair's_order": {"agree": 1, "disagree": 0}}, "rev-vdW-DF2 against r²SCAN+rVV10": {"on_each_member's_sign": {"agree": 2, "disagree": 0}, "on_each_pair's_order": {"agree": 1, "disagree": 0}, "mean_difference": 0.205, "mean_absolute_difference_as_percent_of_the_mean_size": 18.1, "mean_absolute_difference_in_changes_between_members_as_percent_of_their_mean_size": 6.7}, "RPBE against r²SCAN+rVV10": {"on_each_member's_sign": {"agree": 0, "disagree": 2}, "on_each_pair's_order": {"agree": 1, "disagree": 0}, "mean_difference": 1.54, "mean_absolute_difference_as_percent_of_the_mean_size": 135.2, "mean_absolute_difference_in_changes_between_members_as_percent_of_their_mean_size": 11.1}}}, {"quantity": "the reaction energy, in eV", "methods_and_checks": ["Plane-wave PAW DFT on slabs in the DFT code, with no zero-point terms. A learned potential proposed the structures, r²SCAN+rVV10 converged them, and any other method is a single point on those. This sort of step missed our check against measurements. Against 4 measured apparent activation energies, of silanes with silica's OH and of water with Al–CH₃, with zero-point terms added, r²SCAN+rVV10 was off by 0.27 eV on average (31% of their mean size), and too low in 2. On the same structures the error was 0.26 eV (30%) in HSE06-D3(BJ), 0.28 eV (33%) in rev-vdW-DF2, 0.48 eV (56%) in RPBE. Of 5 differences over 0.3 eV between those cases, r²SCAN+rVV10 had the right sign in 3, and was off by 0.45 eV (55%) on average. One reference was measured in supercritical CO₂, and one is our slope through two measured rates. No barrier of a metal precursor, or on a nitride, was checked. As a rough test of energies, one molecule's ligand exchanges in r²SCAN+rVV10 released this share of a whole cycle's measured heat, which includes the film's condensation: 72% for Al₂O₃. RPBE has no dispersion term, so can put a state that dispersion binds, as it does a large adsorbed molecule, far too high. The methods' agreement is therefore also counted without it."], "members": [{"member": "Hf", "note": "Its own record lists a doubt.", "r²SCAN+rVV10": -1.17, "rev-vdW-DF2": -1.0, "RPBE": 0.01}, {"member": "Ti", "note": "Its own record lists a doubt. In RPBE another of its products lies lower.", "r²SCAN+rVV10": -0.53, "rev-vdW-DF2": -0.4, "RPBE": 0.58}], "agreement": {"margin": 0.03, "all methods but RPBE": {"on_each_member's_sign": {"agree": 2, "disagree": 0}, "on_each_pair's_order": {"agree": 1, "disagree": 0}}, "all methods": {"on_each_member's_sign": {"agree": 0, "disagree": 1, "too_close_to_tell": 1}, "on_each_pair's_order": {"agree": 1, "disagree": 0}}, "rev-vdW-DF2 against r²SCAN+rVV10": {"on_each_member's_sign": {"agree": 2, "disagree": 0}, "on_each_pair's_order": {"agree": 1, "disagree": 0}, "mean_difference": 0.15, "mean_absolute_difference_as_percent_of_the_mean_size": 17.6, "mean_absolute_difference_in_changes_between_members_as_percent_of_their_mean_size": 6.2}, "RPBE against r²SCAN+rVV10": {"on_each_member's_sign": {"agree": 0, "disagree": 1, "too_close_to_tell": 1}, "on_each_pair's_order": {"agree": 1, "disagree": 0}, "mean_difference": 1.15, "mean_absolute_difference_as_percent_of_the_mean_size": 134.7, "mean_absolute_difference_in_changes_between_members_as_percent_of_their_mean_size": 10.9}}}]}